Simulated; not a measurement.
{"formula": "C11H9FN2O5", "space_group": "P-1", "property": "Bader charges", "method": {"name": "r²SCAN+rVV10, with Bader's analysis of the density", "program": "our DFT code", "known_error": "In our tests on over 100 crystals, our DFT code's and VASP's mean charges of an element differed by 0.01 e in the median, and by about 0.3 e at most, in perchlorates, where our DFT code's match a calculation with all the electrons."}, "notes": ["Sites are numbered by element in the order of the structure's list, and are given only where an element's atoms differ by 0.05 e or more.", "A Bader charge is not an oxidation state: in a salt it's usually smaller, and in an alloy it also counts how the atoms share the space.", "Our own script averages the atoms' charges, and gives any maximum of the density on a bond between two like atoms of a non-metal or metalloid to those atoms.", "The remaining notes are on the crystal's structure and ground state.", "In a crystal of molecules, the gap in r²SCAN+rVV10 was typically 35 to 45% narrower than by G₀W₀ in our tests."], "values": {"mean_charges_e": {"C": 0.61, "H": 0.32, "O": -1.24, "N": -1.34, "F": -0.68}, "charges_of_unlike_sites_e": {"C1": 0.52, "C2": 0.6, "C3": -0.01, "C4": -0.03, "C5": 2.01, "C6": 0.58, "C7": 1.48, "C8": 0.0, "C9": -0.02, "C10": 1.6, "C11": -0.01, "H1": 0.07, "H2": 0.54, "H3": 0.08, "H4": 0.19, "H5": 0.08, "H6": 0.66, "H7": 0.07, "H8": 0.65, "H9": 0.54, "O1": -1.27, "O2": -1.21, "O3": -1.26, "O4": -1.23, "O5": -1.24}, "mean_basin_volumes_Å3": {"C": 8.5, "H": 4.5, "O": 16.8, "N": 13.0, "F": 15.9}}, "structure": {"cell": {"a": 6.751, "b": 8.51, "c": 10.298, "alpha": 68.94, "beta": 86.84, "gamma": 79.25}, "sites": [["C", "2i", 0.008, 0.397, 0.3075], ["C", "2i", 0.1688, 0.468, 0.249], ["C", "2i", 0.1662, 0.1316, 0.1159], ["C", "2i", 0.2116, 0.9699, 0.215], ["C", "2i", 0.2213, 0.1368, 0.4417], ["C", "2i", 0.3223, 0.2182, 0.0498], ["C", "2i", 0.3704, 0.3748, 0.2829], ["C", "2i", 0.4126, 0.8907, 0.2503], ["C", "2i", 0.4322, 0.0229, 0.8176], ["C", "2i", 0.4533, 0.7219, 0.3596], ["C", "2i", 0.4762, 0.8603, 0.9167], ["H", "2i", 0.0118, 0.1956, 0.0878], ["H", "2i", 0.0842, 0.8256, 0.5599], ["H", "2i", 0.0927, 0.9018, 0.2679], ["H", "2i", 0.1457, 0.5374, 0.7178], ["H", "2i", 0.2767, 0.0844, 0.7914], ["H", "2i", 0.3457, 0.4665, 0.541], ["H", "2i", 0.3571, 0.7925, 0.9695], ["H", "2i", 0.3836, 0.4244, 0.9056], ["H", "2i", 0.4776, 0.8621, 0.5916], ["O", "2i", 0.2446, 0.989, 0.5289], ["O", "2i", 0.2688, 0.3764, 0.9572], ["O", "2i", 0.3162, 0.6509, 0.427], ["O", "2i", 0.3548, 0.3491, 0.6162], ["O", "2i", 0.4737, 0.5719, 0.7658], ["N", "2i", 0.0362, 0.2342, 0.4021], ["N", "2i", 0.3805, 0.2116, 0.3798], ["F", "2i", 0.1477, 0.6279, 0.1575]], "relaxed_in": "r²SCAN+rVV10", "starting_structure": "a measured one from the Crystallography Open Database"}, "ground_state": {"method": "r²SCAN+rVV10", "program": "our DFT code", "energy_above_hull_meV_per_atom": 202, "magnetic_order": "none"}, "notes_on_the_results": {"notes": ["The basins leave out 4% of the cell, where the density is under 0.001 electrons per bohr³.", "The remaining notes are on the crystal's structure and ground state.", "Its volume ends 5% smaller than in the measured structure from which it began. The calculation leaves out thermal and zero-point expansion."]}, "run_times": {"this_property": ["Our DFT code, r²SCAN+rVV10 single point with Bader charges (56 atoms, 90 k-points): 52 s on 16 vCPUs (Intel Xeon)."]}}